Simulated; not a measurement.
{"formula": "Ba3Mg7Al2", "space_group": "R-3m", "property": "orbital make-up of the electronic states", "method": {"name": "r²SCAN, with Löwdin's projections of the states", "program": "our DFT code", "known_error": "In our tests on 61 crystals, our DFT code and VASP agreed within 0.05 eV on a centre and 1 point on a share nine times in ten, but another choice of orbitals often changes a share by 10 to 60% of itself, and typically moves a centre by 0.1 eV, or by 0.3 for an early metal's d and 0.7 for a metal's p."}, "notes": ["Our DFT code projects the states on free atoms' orbitals, made orthogonal by Löwdin's method, and our own script averages over energy, so counts and shares are approximate.", "A shell's centre is the mean energy of the middle 80% of its filled states, over all its element's atoms, and its marks are the means around their 10% and 90% points. Its count includes its share of the bonds, so a formally empty shell has one too.", "Energies are from the Fermi level, and states are counted down to −17 eV. A shell may have gaps between its marks, so its centre is a mean and needn't be a level. Weight in a distant band can pull a mark far out, and the centre too.", "Densities of states are of both spins, and are converged to about 5%, except beside narrow peaks and in dips. Those at the Fermi level are averaged over about 0.1 eV, so beside a steep edge they take in its tail.", "The rest of the states lies in shells that aren't named, such as most elements' outer s, or in no orbital, as between the atoms. Most metals' empty p shells aren't projected on, so their neighbours' counts and shares take in part of that weight.", "The empty d shell of Ba is projected on for the shares, and not for the counts.", "The d shell of Ba is wide enough to take in part of the neighbours' states, so its weight at the Fermi level can be too high.", "These states are calculated without spin–orbit coupling, which would split Ba 5p."], "structure": {"cell": {"a": 6.429, "c": 30.209}, "sites": [["Ba", "3a", 0, 0, 0], ["Ba", "6c", 0, 0, 0.1467], ["Mg", "3b", 0, 0, 0.5], ["Mg", "18h", 0.1661, 0.8339, 0.4095], ["Al", "6c", 0, 0, 0.3344]], "relaxed_in": "r²SCAN", "starting_structure": "a calculated one from the Alexandria database"}, "values": {"filled_shells": {"Ba 5p": {"electrons_per_atom": 6.0, "centre_eV": -13.95, "lower_mark_eV": -14.3, "upper_mark_eV": -13.8}, "Al 3p": {"electrons_per_atom": 3.2, "centre_eV": -1.89, "lower_mark_eV": -4.6, "upper_mark_eV": -0.3}}, "states_at_the_fermi_level_per_eV_per_atom": 0.63, "mean_states_per_eV_per_atom_in_ranges_from_the_fermi_level": {"−1.5 to 0 eV": 0.6, "−0.3 to 0 eV": 0.74, "0 to 0.3 eV": 0.52, "0 to 1.5 eV": 0.55}, "shares_at_the_fermi_level_percent": {"Ba 5d": 42, "Al 3p": 24, "the rest": 34}, "states_at_the_fermi_level_per_eV_per_atom_of_its_element": {"Ba 5d": 1.06, "Al 3p": 0.92}}, "ground_state": {"method": "r²SCAN", "program": "our DFT code", "energy_above_hull_meV_per_atom": 62, "magnetic_order": "none"}, "notes_on_the_results": {"notes": ["Within 1.5 eV of the Fermi level the density of states, per eV and atom and averaged over about 0.1 eV, is highest (0.97) at −0.40 eV. It stays above half of that from −0.62 to +0.93 eV. Within 1.5 eV of the Fermi level it is lowest (0.39) at −1.35 eV."]}, "run_times": {"this_property": ["Our DFT code, r²SCAN single point with density of states, 2 runs (12 atoms, 7×7×7 k-mesh, 12×12×12 k-mesh for the density of states): 36 to 37 s each on 16 vCPUs (AMD EPYC).", "Of these, the runs added for the analysis of the shells (methods run: r²SCAN) used 9.9 vCPU-minutes.", "Of these, the runs added for the analysis of the Fermi level (methods run: r²SCAN) used 9.6 vCPU-minutes.", "A calculation may also rest on runs that weren't added for it."]}}